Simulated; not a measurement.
{"formula": "MgPdCuIn", "space_group": "F-43m", "property": "optical response and colour of a metal", "method": {"name": "r²SCAN", "program": "dft", "known_error": "In our tests on 21 metals, its reflectance near 633 nm missed the measured one by 4 percentage points in the median, but by 19 to 28 in copper, TiN and AuAl₂, and in an earlier test by 38 in VN."}, "notes": ["The spectrum is that of independent particles, without local fields or spin–orbit coupling. The free electrons' damping isn't calculated, but taken as 0.1 eV. The transitions between bands are smeared by 0.1 eV, and their lifetimes, which would smooth peaks and dips, are left out.", "A reflectance is a flat surface's at normal incidence, and the colour is that of its mirror reflection in daylight. They and ε are means over polarisations. The film is free-standing and has that mean ε, and the sunlight is AM1.5G. The sphere is far smaller than the wavelength, and a value for a range is a mean over photon energy. The dip is the lowest clear local minimum from 390 to 750 nm, and its place is only rough.", "r²SCAN puts the filled d bands of Cu too high, so any transitions from them begin too low, in a true metal by some tenths of an eV.", "The lowest plasmon is taken as the first energy at which ε₁ rises through zero with an ε₂ under 2, or under 5 if that zero is sharp. The strongest peak of energy loss can lie far higher."], "values": {"unscreened_plasma_energy_of_free_electrons_eV": 8.19, "lowest_plasmon_eV": 2.22, "interband_onset_eV": null, "width_of_clear_window_above_plasmon_eV": 0.0, "reflectance_percent": {"450 nm": 46, "550 nm": 23, "633 nm": 80, "650 nm": 85}, "permittivity_at_633_nm": {"ε1": -6.6, "ε2": 2.3}, "dip_in_reflectance": {"wavelength_nm": 550, "reflectance_percent": 23}, "interband_ε2": {"0.5 eV": 33, "0.75 eV": 6.5, "1 eV": 2.6, "1.25 eV": 1.4, "1.5 eV": 0.85, "2 eV": 1.6, "3 eV": 14, "5 eV": 4.9}, "plasmonic_quality_−ε1/ε2_at_633_nm": 2.9, "colour_CIELAB": {"L*": 70, "a*": 37, "b*": -6, "C*": 38}, "sunlight_absorbed_by_an_opaque_piece_percent": 24, "daylight_through_a_10_nm_film_percent": 62, "absorption_of_a_small_sphere_in_water_um2_per_um3": {"400 to 700 nm": 27, "700 to 1350 nm": 1.1}, "mean_interband_ε2_from_800_to_2500_nm": 5.5}, "structure": {"cell": {"a": 6.373}, "sites": [["Mg", "4a", 0, 0, 0], ["Pd", "4c", 0.25, 0.25, 0.25], ["Cu", "4d", 0.75, 0.75, 0.75], ["In", "4b", 0.5, 0.5, 0.5]], "relaxed_in": "r²SCAN", "starting_structure": "a calculated one from the Open Quantum Materials Database"}, "ground_state": {"method": "r²SCAN", "program": "dft", "energy_above_hull_meV_per_atom": 32, "magnetic_order": "none"}, "notes_on_the_results": {"notes": ["With the transitions between bands, the lowest plasmon lies at 2.22 eV, where the mean ε₁ rises through zero and ε₂, with the free electrons' part, is 3.5. With such a loss a zero counts only if its width is under a fifth of its energy, and this one's width is 0.25 eV, which depends on the assumed damping.", "Up to 8 eV, the mean ε₂ of the transitions between bands has a local peak of 14 at 3.0 eV. It is already over 1 at 0.3 eV, the lowest energy that is looked at, so no onset is given. But it falls under 1 higher up. Counting only energies below 5 eV, it stays there longest from 1.41 eV, and that stretch ends at 1.86 eV. It is over 1 at the plasmon, so no clear window, in which it would stay under 1, opens there.", "Between 0.5 and 5 eV, a small sphere of it in water absorbs with its most prominent peak at 2.08 eV, where its cross-section for each volume is 82 μm² per μm³ and ε is −3.6 + 2.7i. By 5 eV that cross-section has risen further, to 100. The sphere's plasmon needs ε₁ near −3.5 and a small ε₂."]}, "run_times": {"this_property": ["r²SCAN single point with independent-particle optics (4 atoms, 1,024 k-points, 57 bands, k·p interpolation between the k-points): 30 s on 4 vCPUs (AMD EPYC)."]}}